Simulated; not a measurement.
{"formula": "CaPd3Zn2", "space_group": "P6/mmm", "property": "relaxed structure and formation energy", "method": {"name": "r²SCAN", "program": "dft", "known_error": "On alloys and other crystals with few anions or none in our tests, it missed measured formation enthalpies by 0.05 eV per atom and volumes by 1.5% on average. Its competing phases and elements may have used one too. Put on one zero, their energies agreed within 0.13 meV per atom in nine of ten, but about one magnetic run in fifty ended in another state."}, "notes": ["A learned potential took the relaxation's first steps, and DFT finished it. No distortion of lower symmetry was looked for, except any that an order of spins or orbitals brings, so the crystal may be unstable against one.", "The hull is built from a list of measured and predicted phases of these elements, in the same method. Most of those were relaxed by a learned potential and then loosely by DFT, which in a few left the potential's cell as it was.", "In our tests the cohesive energies of 22 transition metals missed by 0.4 eV per atom on average, and a compound carries its elements' errors in proportion.", "The states at the Fermi level are averaged over about 0.1 eV.", "Our list of phases has no other structure of this formula, so none was compared."], "structure": {"cell": {"a": 5.577, "c": 3.927}, "sites": [["Ca", "1a", 0, 0, 0], ["Pd", "3g", 0.5, 0, 0.5], ["Zn", "2c", "1/3", "2/3", 0]], "relaxed_in": "r²SCAN", "before_relaxation": {"source": "a calculated one from the Alexandria database", "space_group": "P6/mmm", "cell": {"a": 5.618, "c": 3.995}, "sites": [["Ca", "1a", 0, 0, 0], ["Pd", "3g", 0.5, 0, 0.5], ["Zn", "2c", "1/3", "2/3", 0]]}}, "values": {"formation_energy_eV_per_atom": -0.655, "energy_above_hull_meV_per_atom": 9, "cohesive_energy_eV_per_atom": 3.54, "band_gap_eV": 0.0, "states_at_fermi_level_per_eV_per_atom": 0.29, "unenhanced_sommerfeld_coefficient_mJ_per_K2_per_mol_of_atoms": 0.68, "density_g_per_cm3": 7.69, "volume_Å3_per_atom": 17.63, "magnetic_order": "none", "dimensions_of_bonding": 3, "is_polar": false, "nearest_neighbours_Å": {"Pd–Zn": 2.54, "Ca–Zn": 3.22}, "neighbours": {"Ca": "6 Zn at 3.22 Å, 12 Pd at 3.41 Å and 2 Ca at 3.93 Å", "Pd": "4 Zn at 2.54 Å, 4 Pd at 2.79 Å and 4 Ca at 3.41 Å [icosahedron]", "Zn": "6 Pd at 2.54 Å, 3 Ca at 3.22 Å and 3 Zn at 3.22 Å"}, "lowest_mixture_of_other_formulas": [{"formula": "PdZn", "space_group": "P4/mmm", "share_of_atoms": 0.5, "formation_energy_eV_per_atom": -0.596, "structure_is_from": "the Materials Project"}, {"formula": "Ca2Pd3Zn", "space_group": "R-3m", "share_of_atoms": 0.5, "formation_energy_eV_per_atom": -0.733, "structure_is_from": "Alexandria"}], "energy_above_that_mixture_meV_per_atom": 9}, "notes_on_the_results": {"notes": ["The formation energy is relative to fcc Ca, fcc Pd (ferromagnetic in r²SCAN, unlike the real metal; the moments lower it by about 10 meV per atom) and hcp Zn.", "The relaxed crystal is itself among the listed phases, one from Alexandria.", "No lower state came from starting with parallel spins."]}, "run_times": {"relaxation_and_ground_state": ["The learned potential PET-MAD, first guess at the structure, which DFT may not use (6 atoms): 14 s on 4 vCPUs (Intel Xeon).", "r²SCAN single point, 5 runs (6 atoms): from 7 s (441 k-points, light settings) to 11 s (441 k-points, spin-polarised, light settings) on 4 vCPUs (AMD EPYC), summing to 43 s.", "r²SCAN relaxation (6 atoms, 490 k-points, 6 steps): 10 s on 4 vCPUs (AMD EPYC).", "r²SCAN relaxation (6 atoms, 1,053 k-points, 4 steps): 8 s on 16 vCPUs (AMD EPYC).", "r²SCAN single point with band energies (6 atoms, 490 k-points, bands at 185 k-points): 11 s on 4 vCPUs (AMD EPYC).", "Together these used 7.3 vCPU-minutes."]}}